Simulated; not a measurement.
{"formula": "C8H20N14Ni", "space_group": "P-1", "property": "orbital make-up of the electronic states", "method": {"name": "r²SCAN+rVV10, with Löwdin's projections of the states", "program": "our DFT code", "known_error": "In our tests on 61 crystals, our DFT code and VASP agreed within 0.05 eV on a centre and 1 point on a share nine times in ten, but another choice of orbitals often changes a share by 10 to 60% of itself, and typically moves a centre by 0.1 eV, or by 0.3 for an early metal's d and 0.7 for a metal's p."}, "notes": ["Our DFT code projects the states on free atoms' orbitals, made orthogonal by Löwdin's method, and our own script averages over energy, so counts and shares are approximate.", "A shell's centre is the mean energy of the middle 80% of its filled states, over all its element's atoms, and its marks are the means around their 10% and 90% points. Its count includes its share of the bonds, so a formally empty shell has one too.", "What a shell has below the lowest energy that is counted, as in the 2s bands of N, O and F, is left out, so its count can be short.", "Energies are from the valence-band top, and states are counted down to −12 eV. A shell may have gaps between its marks, so its centre is a mean and needn't be a level. Weight in a distant band can pull a mark far out, and the centre too.", "The shares of the highest filled and the lowest empty state are means over any states that are degenerate with them. Those within 0.3 eV can differ, since a flatter band nearby can outweigh that state.", "The rest of the states lies in shells that aren't named, such as most elements' outer s, or in no orbital, as between the atoms. Most metals' empty p shells aren't projected on, so their neighbours' counts and shares take in part of that weight.", "The remaining notes are on the crystal's structure and ground state.", "Without a U, the gap in r²SCAN+rVV10 of a compound with moments on an open d shell can be several times too narrow.", "r²SCAN+rVV10 can choose the wrong magnetic order, or give one to a crystal that really has none."], "caution": "The crystal's structure or ground state is in some doubt; see the notes after the results.", "values": {"filled_shells": {"Ni 3d": {"electrons_per_atom": 8.3, "centre_eV": -1.8, "lower_mark_eV": -4.5, "upper_mark_eV": -0.7}, "C 2p": {"electrons_per_atom": 2.6, "centre_eV": -5.81, "lower_mark_eV": -9.1, "upper_mark_eV": -3.0}, "N 2p": {"electrons_per_atom": 3.3, "centre_eV": -5.32, "lower_mark_eV": -9.3, "upper_mark_eV": -2.2}, "H 1s": {"electrons_per_atom": 0.6, "centre_eV": -6.18, "lower_mark_eV": -9.8, "upper_mark_eV": -3.2}}, "shares_within_0.3_eV_of_the_valence_band_top_percent": {"N 2p": 46, "Ni 3d": 36, "H 1s": 6, "C 2p": 4, "the rest": 9}, "shares_within_0.3_eV_of_the_conduction_band_bottom_percent": {"N 2p": 95, "C 2p": 1, "Ni 3d": 1, "the rest": 2}, "shares_of_the_highest_filled_state_percent": {"N 2p": 47, "Ni 3d": 34, "H 1s": 6, "C 2p": 5, "the rest": 8}, "shares_of_the_lowest_empty_state_percent": {"N 2p": 95, "C 2p": 2, "H 1s": 1, "the rest": 3}, "other_spins_edge_below_the_valence_band_top_eV": 0.91, "other_spins_edge_above_the_conduction_band_bottom_eV": 0.01, "top_and_bottom_have_opposite_spins": false}, "structure": {"cell": {"a": 6.69, "b": 8.062, "c": 8.139, "alpha": 114.18, "beta": 113.6, "gamma": 97.9}, "sites": [["Ni", "1a", 0, 0, 0], ["C", "2i", 0.0583, 0.2373, 0.4855], ["C", "2i", 0.1917, 0.8943, 0.6857], ["C", "2i", 0.1784, 0.3663, 0.4339], ["C", "2i", 0.3478, 0.6306, 0.0959], ["N", "2i", 0.1694, 0.7845, 0.2272], ["N", "2i", 0.1802, 0.8309, 0.0902], ["N", "2i", 0.2003, 0.0525, 0.8673], ["N", "2i", 0.2505, 0.2582, 0.2847], ["N", "2i", 0.2734, 0.6578, 0.2328], ["N", "2i", 0.2921, 0.7374, 0.006], ["N", "2i", 0.4617, 0.5013, 0.06], ["H", "2i", 0.0561, 0.3303, 0.6266], ["H", "2i", 0.0599, 0.4279, 0.3626], ["H", "2i", 0.1328, 0.1423, 0.8216], ["H", "2i", 0.1608, 0.1495, 0.5224], ["H", "2i", 0.2808, 0.9542, 0.6239], ["H", "2i", 0.2843, 0.8088, 0.7386], ["H", "2i", 0.3117, 0.3507, 0.2456], ["H", "2i", 0.3297, 0.4872, 0.5786], ["H", "2i", 0.3717, 0.1349, 0.9773], ["H", "2i", 0.3886, 0.2261, 0.3602]], "relaxed_in": "r²SCAN+rVV10", "starting_structure": "a measured one from the Crystallography Open Database"}, "ground_state": {"method": "r²SCAN+rVV10", "program": "our DFT code", "energy_above_hull_meV_per_atom": 190, "magnetic_order": "ferromagnetic", "kind_of_order_is_decided_in_this_method": false}, "notes_on_the_results": {"notes": ["The remaining notes are on the crystal's structure and ground state.", "Its volume ends 7% smaller than in the measured structure from which it began. The calculation leaves out thermal and zero-point expansion.", "The magnetic order is undecided, since the lowest states are too close to rank with confidence.", "The gap depends on the order: in r²SCAN+rVV10 and on the same k-points, another state, with opposed spins and no net moment, has a gap that is 0.08 eV wider."]}, "run_times": {"this_property": ["Our DFT code, r²SCAN+rVV10 single point with density of states (43 atoms, 5×5×5 k-mesh, 9×9×9 k-mesh for the density of states, spin-polarised): 3.4 min on 16 vCPUs (AMD EPYC)."]}}